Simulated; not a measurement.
{"formula": "Sr2CrN3", "space_group": "Cmcm", "property": "magnetic moments under pressure", "method": {"name": "r²SCAN, from cells of slightly less and more volume with the shape and atoms relaxed, at 0 K", "program": "dft", "known_error": "In our tests of r²SCAN on three strongly magnetic metals, the net moment's fall with pressure was within 12% of the measured one in two of them, but three times too small in YFe₂, and in 29 crystals whose d ln m/d ln V was 1 or more, another meta-GGA found no magnetic order in half, and typically differed by a factor of two in the rest."}, "caution": "The crystal's structure or ground state is in some doubt; see the notes after the results.", "structure": {"cell": {"a": 11.424, "b": 6.155, "c": 5.549}, "sites": [["Sr", "8g", 0.1472, 0.2638, 0.25], ["Cr", "4c", 0, 0.8155, 0.25], ["N", "4a", 0, 0, 0], ["N", "8g", 0.1323, 0.6754, 0.25]], "relaxed_in": "r²SCAN", "starting_structure": "a guess, made by putting other elements into another crystal's structure, and relaxing or resizing it with learned potentials"}, "values": {"log_moment_slope_with_log_volume": 3.1, "hydrostatic_bulk_modulus_GPa": 98.0}, "ground_state": {"method": "r²SCAN", "program": "dft", "energy_above_hull_meV_per_atom": 104, "magnetic_order": "ferromagnetic", "kind_of_order_is_decided_in_this_method": false}, "notes_on_the_results": {"notes": ["With 2% less and more volume (steps of 0.02 in ln V), and the shape and atoms relaxed, in the same magnetic order, the pressure changes by +2.04 and −1.88 GPa, which is a bulk modulus of 98.0 GPa. Each 1% of volume changes a by 0.34%, b by 0.35% and c by 0.31%.", "The integral of the spin density's size, which is 0.07 μB per atom, changes by −7.27% when squeezed and by +5.13% when stretched, so d ln m/d ln V is 3.10. The net moment changes by −0.022 and +0.015 μB per formula unit.", "The remaining notes are on the crystal's structure and ground state.", "The crystal lies 104 meV per atom above another structure of this formula, a measured one (COD 7012865) in space group P-1.", "The magnetic order is undecided, since the lowest states are too close to rank with confidence. DFT often gives a metal weak moments that the real one lacks, so this one's may not be real."]}, "run_times": {"this_property": ["r²SCAN relaxation in a fixed cell, 6 runs (12 atoms, 504 k-points, spin-polarised): from 27 s (2 steps) to 67 s (5 steps) on 16 vCPUs (Intel Xeon), summing to 4.5 min."]}}